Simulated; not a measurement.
{"formula": "Rb3ErNb2O8", "space_group": "P-3m1", "property": "effective masses", "method": {"name": "r²SCAN without spin–orbit coupling or phonons, as the bare bands' conductivity masses, averaged over each edge's carriers at 300 K", "program": "Our DFT code and BoltzTraP2 26.3.1"}, "notes": ["A carrier's mass is the harmonic mean over directions.", "The distance to the next band is the least at one k-point, among the states within 0.1 eV of the edge.", "Real 4f levels, which are left out, can lie within the gap, and then take the place of a band edge.", "The remaining notes are on the crystal's structure and ground state.", "Er is calculated as trivalent, with its 4f electrons held in the core, so their moment and levels are left out. Its PAW file is pslibrary's, regenerated with an added f projector that was set by agreement with VASP.", "The gap in r²SCAN is usually too narrow, but the 4f levels that are left out, above all Pr's and Tb's, can really lie inside a wide gap, and make the real one narrower still."], "caution": "Some of these results are doubtful; see the notes after them.", "values": {"electron_mass_mₑ": 1.1, "electron_masses_by_direction_mₑ": {"in the ab plane": 0.91, "along c": 2.1}, "electron_density_of_states_mass_mₑ": 1.8, "effective_density_of_conduction_states_at_300_K_per_cm3": 6e+19, "conduction_bottom_at": "Γ", "distance_to_the_next_conduction_band_eV": 0.0, "hole_mass_mₑ": 3.9, "hole_masses_by_direction_mₑ": {"in the ab plane": 4.0, "along c": 3.8}, "hole_density_of_states_mass_mₑ": 8.9, "effective_density_of_valence_states_at_300_K_per_cm3": 6.6e+20, "valence_top_at": "M", "distance_to_the_next_valence_band_eV": 0.0}, "structure": {"cell": {"a": 6.16, "c": 7.883}, "sites": [["Rb", "1a", 0, 0, 0], ["Rb", "2d", "1/3", "2/3", 0.3173], ["Er", "1b", 0, 0, 0.5], ["Nb", "2d", "1/3", "2/3", 0.7532], ["O", "2d", "1/3", "2/3", 0.9801], ["O", "6i", 0.1692, 0.8308, 0.6686]], "relaxed_in": "r²SCAN", "starting_structure": "a calculated one from the Alexandria database"}, "ground_state": {"method": "r²SCAN", "program": "our DFT code", "energy_above_hull_meV_per_atom": 0, "magnetic_order_without_4f_moments": "none"}, "notes_on_the_results": {"notes": ["Two bands meet at the conduction bottom, to within 5 meV."], "on_the_method": {"known_error": "We have no test on bands as narrow as its holes', whose masses depend strongly on the functional, and whose real carriers often hop as small polarons."}}, "run_times": {"this_property": ["Our DFT code, r²SCAN single point with band energies, 2 runs (14 atoms, 36 k-points): 6 s (bands at 1 k-point) and 14 s (bands at 38 k-points) on 4 vCPUs (Intel Xeon).", "Our DFT code, r²SCAN single point with band energies, 4 runs (14 atoms, 36 k-points): from 11 s to 30 s (both of those: bands at 320 k-points) on 16 vCPUs (Intel Xeon), summing to 75 s.", "BoltzTraP2, band interpolation and Boltzmann transport (14 atoms, 9 bands, 447 irreducible k-points): 5 s on 4 vCPUs (Intel Xeon).", "Together these used 22 vCPU-minutes."]}}